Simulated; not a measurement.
{"material": "amorphous Lu₀.₈Hf₀.₂O₁.₆ on monolayer WS₂", "family": "amorphous insulators on monolayer channels", "design": {"channel": "WS2", "host": "Lu", "guest": "Hf", "share": 0.2, "nitrogen": 0}, "what": "one periodic stack of partly crystallised Lu₀.₈Hf₀.₂O₁.₆ and monolayer WS₂, with two interfaces", "formula": "Hf8Lu32W12H8O68S24", "method": "A stack is periodic, with one perfect trigonal prismatic sheet of 12 formula units between the two faces of a film of the insulator. The film was melted and quenched alone by the learned potential PET-MAD, with every mass set to 25 u, and four hydrogens on each face, which extra anions balance (two H₂O in an oxide). Restraints kept it within 21 Å, the anions apart, and each hydrogen on an anion near its face. That potential, with D3's dispersion, laid the sheet on the film and set the stack's height. Then r²SCAN+rVV10 relaxed its atoms for up to about eight steps at Γ, and r²SCAN at one other k-point lined up the sheet and the film's middle by the potentials at their atoms. The insulator's edges are medians over 6 cells of the glass alone, which PET-MAD quenched and r²SCAN relaxed. They are from PBE0 with 1/ε∞ of exact exchange, in one snapshot of PET-MAD's zero-point and 300 K vibrations. The sheet is cut from the 2H crystal, as r²SCAN+rVV10 relaxes that. Its edges are the free sheet's in HSE06, each moved as spin–orbit coupling moves r²SCAN's. The code is our DFT code, but for the crystal, the spin–orbit shifts and the glass's ε∞, which are VASP's.", "check_against_measurements": {"summary": "This method failed its check, against 20 barriers for holes by photoemission on MoS₂ and WS₂ of one or more layers. A change of insulator was 1.31 eV off (root mean square), where 0.5 was allowed and predicting no change gives 1.28. The values were 1.0 eV off, and the worst, one each of TiO₂ and ZnO, 2.5 eV. Three changes of channel on silica were 0.95 eV off, against 0.57. Six conduction edges by internal photoemission were from 0.4 eV too low to 1.4 eV too high. These figures are from before hydrogen was tethered to the anions in the melt. The channel's gap, which the barrier for electrons subtracts, is unchecked, as are the density, the permittivity and the bonds.", "properties": {}}, "caveats": ["The barriers rest on the dipoles of the film's faces, which the potential and the assumed amount of hydrogen set, and the standard errors leave that out. The potential feels no long-range field, and nothing keeps a film unpolarised. So a stack's barriers are for the film's middle, between faces whose own can differ by 2 eV. An insulator that is grown on a sheet may meet it quite differently, and its screening of the sheet's gap isn't included.", "A stack has a gap if r²SCAN gives it over 0.3 eV at its one k-point. The others are averaged in, and the mean is unsound if they are the majority.", "By our own rule, a cell is partly crystallised if its cations' strongest Bragg peak is over half a perfect crystal's. Glassy ones have 0.15 to 0.4 of it, and some lie between.", "The hybrid's gaps of these glasses can miss those of real films by about 2 eV either way. Silica's is 9.9 eV against a measured 8.9 (Afanas'ev and Stesmans, 2000).", "The quick quench leaves defects in some films, such as molecules of water, or silicon with under four anions."], "this_stack": {"electron_barrier_ev": 3.451, "hole_barrier_ev": 0.273, "r2scan_gap_at_one_k_point_ev": 1.225}, "mean_of_all_stacks": {"electron_barrier_ev": 2.719, "hole_barrier_ev": 1.005, "percent_with_a_gap": 100.0}, "partly_crystallised": true, "strongest_bragg_peak_of_the_cations": 0.654, "closest_pair_across_without_hydrogen": {"atoms": "S–Lu", "angstrom": 2.95}, "hydrogens_on_no_anion": 0, "oxygens_with_two_or_more_hydrogens": 0, "quench_ps": 14.1, "structure_from_learned_potential": {"lattice_angstrom": [[10.97, 0.0, 0.0], [-5.485, 9.5, 0.0], [0.0, 0.0, 23.874]], "sites_fractional": [["W", 0.1784, 0.6545, 0.0697], ["S", 0.8447, 0.3201, 0.0042], ["S", 0.8456, 0.3246, 0.1356], ["W", 0.3449, 0.9902, 0.0707], ["S", 0.013, 0.6552, 0.003], ["S", 0.0098, 0.655, 0.1321], ["W", 0.178, 0.156, 0.0697], ["S", 0.8447, 0.8229, 0.0027], ["S", 0.8424, 0.8187, 0.1323], ["W", 0.3443, 0.4884, 0.0698], ["S", 0.0118, 0.1563, 0.0042], ["S", 0.011, 0.1544, 0.135], ["W", 0.512, 0.8232, 0.07], ["S", 0.1785, 0.4884, 0.0048], ["S", 0.1789, 0.4892, 0.1354], ["W", 0.5117, 0.3227, 0.0692], ["S", 0.1798, 0.9904, 0.0043], ["S", 0.176, 0.988, 0.135], ["W", 0.6779, 0.6538, 0.0676], ["S", 0.3445, 0.3226, 0.0043], ["S", 0.3457, 0.3232, 0.1351], ["W", 0.845, 0.9889, 0.069], ["S", 0.5106, 0.6558, 0.0039], ["S", 0.5131, 0.6562, 0.1336], ["W", 0.6782, 0.1559, 0.0705], ["S", 0.3455, 0.824, 0.0063], ["S", 0.3439, 0.8216, 0.1358], ["W", 0.8435, 0.4877, 0.0682], ["S", 0.5113, 0.1547, 0.0044], ["S", 0.5115, 0.1574, 0.1355], ["W", 0.0116, 0.8224, 0.0681], ["S", 0.6771, 0.4874, 0.0025], ["S", 0.6786, 0.4899, 0.1339], ["W", 0.0114, 0.3221, 0.0702], ["S", 0.6779, 0.9894, 0.0046], ["S", 0.6793, 0.9879, 0.1356], ["O", 0.8874, 0.9165, 0.2494], ["Hf", 0.8787, 0.8567, 0.6504], ["O", 0.9091, 0.0055, 0.7088], ["O", 0.7067, 0.7627, 0.3298], ["O", 0.7198, 0.25, 0.2827], ["O", 0.3672, 0.6894, 0.7732], ["O", 0.2913, 0.0114, 0.6025], ["O", 0.0377, 0.584, 0.6697], ["Lu", 0.6498, 0.7791, 0.2435], ["O", 0.6039, 0.9614, 0.5672], ["Hf", 0.4375, 0.8816, 0.7322], ["Lu", 0.472, 0.5829, 0.4755], ["Lu", 0.3596, 0.1671, 0.665], ["O", 0.3401, 0.8335, 0.4855], ["O", 0.7386, 0.3688, 0.6682], ["Hf", 0.2066, 0.6292, 0.5088], ["Lu", 0.5057, 0.7495, 0.6227], ["O", 0.2452, 0.5111, 0.4559], ["O", 0.0969, 0.6638, 0.5689], ["O", 0.1126, 0.3167, 0.7265], ["O", 0.2015, 0.2054, 0.6327], ["O", 0.5057, 0.0983, 0.7021], ["O", 0.8018, 0.5142, 0.5763], ["O", 0.9506, 0.0949, 0.8166], ["Lu", 0.5772, 0.5141, 0.3276], ["O", 0.1518, 0.5258, 0.2797], ["O", 0.1979, 0.2503, 0.5156], ["O", 0.7071, 0.769, 0.5985], ["O", 0.3706, 0.6991, 0.8956], ["O", 0.6092, 0.8945, 0.6987], ["Lu", 0.0295, 0.3193, 0.8048], ["Lu", 0.3728, 0.0215, 0.8308], ["O", 0.4988, 0.3593, 0.7211], ["O", 0.5345, 0.2533, 0.8264], ["O", 0.3854, 0.0795, 0.4182], ["O", 0.4862, 0.4026, 0.4502], ["Lu", 0.6249, 0.1622, 0.6063], ["O", 0.4548, 0.2887, 0.3377], ["Lu", 0.9067, 0.5697, 0.4025], ["O", 0.3013, 0.7383, 0.3656], ["O", 0.0364, 0.6961, 0.258], ["Lu", 0.2774, 0.7512, 0.2806], ["O", 0.091, 0.9173, 0.4859], ["O", 0.7854, 0.4903, 0.7759], ["O", 0.4965, 0.8143, 0.2785], ["Hf", 0.4024, 0.3368, 0.7932], ["O", 0.0713, 0.6607, 0.4598], ["O", 0.6152, 0.2016, 0.5194], ["O", 0.2672, 0.1256, 0.7911], ["Lu", 0.9488, 0.7034, 0.5209], ["Lu", 0.6281, 0.5, 0.6372], ["O", 0.5239, 0.5035, 0.5551], ["O", 0.9771, 0.4355, 0.3704], ["O", 0.5394, 0.9861, 0.8041], ["Hf", 0.7543, 0.9377, 0.5327], ["O", 0.9336, 0.7744, 0.8049], ["O", 0.5656, 0.5112, 0.8297], ["O", 0.2293, 0.8659, 0.887], ["O", 0.6207, 0.8075, 0.47], ["Lu", 0.3232, 0.2413, 0.4098], ["Lu", 0.9296, 0.4527, 0.2879], ["O", 0.5874, 0.0143, 0.3879], ["O", 0.0273, 0.7846, 0.3706], ["Lu", 0.5432, 0.8051, 0.3673], ["Lu", 0.9026, 0.7668, 0.3054], ["Lu", 0.4677, 0.6398, 0.8355], ["O", 0.5091, 0.2873, 0.6065], ["Lu", 0.538, 0.014, 0.4734], ["O", 0.3311, 0.7667, 0.6631], ["O", 0.4185, 0.5434, 0.6601], ["O", 0.1263, 0.4215, 0.6228], ["O", 0.8499, 0.0967, 0.484], ["O", 0.9296, 0.0227, 0.5903], ["O", 0.5813, 0.5722, 0.246], ["Hf", 0.9483, 0.4501, 0.6012], ["O", 0.672, 0.7873, 0.8044], ["Lu", 0.5174, 0.1315, 0.339], ["O", 0.844, 0.2383, 0.615], ["Lu", 0.0045, 0.2027, 0.653], ["Lu", 0.1383, 0.0511, 0.5565], ["Lu", 0.6196, 0.3976, 0.5136], ["O", 0.4438, 0.5753, 0.3759], ["O", 0.0839, 0.5381, 0.7746], ["Lu", 0.9925, 0.653, 0.7433], ["O", 0.3671, 0.6258, 0.5525], ["Lu", 0.2023, 0.6751, 0.8403], ["O", 0.2924, 0.4235, 0.8168], ["Lu", 0.2107, 0.4929, 0.3647], ["Hf", 0.6792, 0.2938, 0.7418], ["O", 0.0152, 0.4248, 0.5229], ["Lu", 0.1649, 0.8078, 0.6346], ["Lu", 0.0429, 0.9891, 0.7748], ["O", 0.7949, 0.5416, 0.3245], ["O", 0.1543, 0.2803, 0.3919], ["O", 0.7782, 0.5702, 0.4657], ["O", 0.0636, 0.4659, 0.8775], ["Lu", 0.2084, 0.8673, 0.4248], ["Lu", 0.7489, 0.0039, 0.773], ["O", 0.9974, 0.8321, 0.5943], ["O", 0.762, 0.6727, 0.6997], ["O", 0.2496, 0.8506, 0.7759], ["Hf", 0.7357, 0.6506, 0.7837], ["Lu", 0.2169, 0.5336, 0.7018], ["O", 0.0549, 0.8635, 0.7001], ["O", 0.811, 0.2289, 0.7652], ["O", 0.3419, 0.9822, 0.2882], ["Lu", 0.0483, 0.281, 0.4698], ["Lu", 0.3056, 0.4096, 0.5869], ["H", 0.7057, 0.1905, 0.2509], ["H", 0.2927, 0.0257, 0.2725], ["H", 0.028, 0.6931, 0.2175], ["H", 0.948, 0.9801, 0.2212], ["H", 0.1984, 0.8727, 0.9239], ["H", 0.3923, 0.7603, 0.9275], ["H", 0.6054, 0.3234, 0.8505], ["H", 0.0765, 0.447, 0.9157]]}, "structure_after_r2scan": {"lattice_angstrom": [[10.97, 0.0, 0.0], [-5.485, 9.5, 0.0], [0.0, 0.0, 23.874]], "sites_fractional": [["W", 0.1143, 0.6008, 0.0692], ["S", 0.7804, 0.2677, 0.0017], ["S", 0.7815, 0.269, 0.1335], ["W", 0.2819, 0.9359, 0.0693], ["S", 0.949, 0.6014, 0.0023], ["S", 0.945, 0.5992, 0.1334], ["W", 0.1145, 0.1021, 0.0679], ["S", 0.7815, 0.7674, 0.0014], ["S", 0.7791, 0.7665, 0.132], ["W", 0.2817, 0.4351, 0.0686], ["S", 0.9488, 0.1025, 0.0014], ["S", 0.9473, 0.1027, 0.1327], ["W", 0.4476, 0.7669, 0.0688], ["S", 0.1159, 0.4361, 0.0034], ["S", 0.1138, 0.4333, 0.1345], ["W", 0.4486, 0.2686, 0.068], ["S", 0.1153, 0.9352, 0.003], ["S", 0.1139, 0.9354, 0.1341], ["W", 0.6132, 0.6, 0.0673], ["S", 0.2816, 0.2689, 0.0023], ["S", 0.2816, 0.2679, 0.1341], ["W", 0.7819, 0.9352, 0.0668], ["S", 0.4468, 0.6012, 0.0022], ["S", 0.4487, 0.6005, 0.1343], ["W", 0.6148, 0.1019, 0.0682], ["S", 0.2801, 0.7685, 0.0048], ["S", 0.2819, 0.7681, 0.1354], ["W", 0.7796, 0.434, 0.0674], ["S", 0.4474, 0.1007, 0.0025], ["S", 0.4497, 0.1035, 0.1344], ["W", 0.9479, 0.768, 0.0679], ["S", 0.6137, 0.4339, 0.0013], ["S", 0.6143, 0.4356, 0.1339], ["W", 0.9477, 0.2686, 0.0675], ["S", 0.613, 0.934, 0.0023], ["S", 0.6166, 0.935, 0.1338], ["O", 0.918, 0.9297, 0.2394], ["Hf", 0.8969, 0.8654, 0.6563], ["O", 0.9338, 0.0188, 0.7124], ["O", 0.7304, 0.786, 0.3246], ["O", 0.7495, 0.2676, 0.2839], ["O", 0.3732, 0.7059, 0.7722], ["O", 0.3119, 0.0271, 0.6069], ["O", 0.0664, 0.5962, 0.6655], ["Lu", 0.679, 0.8069, 0.2411], ["O", 0.6312, 0.969, 0.5698], ["Hf", 0.4627, 0.9059, 0.7328], ["Lu", 0.4955, 0.5941, 0.4768], ["Lu", 0.3853, 0.1871, 0.668], ["O", 0.3726, 0.858, 0.4808], ["O", 0.7762, 0.4247, 0.6857], ["Hf", 0.2382, 0.6551, 0.5059], ["Lu", 0.5251, 0.7635, 0.6247], ["O", 0.2725, 0.53, 0.4542], ["O", 0.129, 0.6858, 0.5676], ["O", 0.1297, 0.3366, 0.7277], ["O", 0.2236, 0.2212, 0.6357], ["O", 0.5356, 0.121, 0.7029], ["O", 0.8263, 0.5239, 0.5783], ["O", 0.9761, 0.1085, 0.8185], ["Lu", 0.6042, 0.5376, 0.3196], ["O", 0.1685, 0.5408, 0.2763], ["O", 0.2072, 0.2628, 0.5201], ["O", 0.7259, 0.7724, 0.6039], ["O", 0.3708, 0.7225, 0.8922], ["O", 0.6341, 0.911, 0.7012], ["Lu", 0.0509, 0.3359, 0.8066], ["Lu", 0.3974, 0.0431, 0.8336], ["O", 0.5078, 0.3737, 0.7246], ["O", 0.5493, 0.2713, 0.8308], ["O", 0.3819, 0.0983, 0.4016], ["O", 0.5057, 0.4101, 0.4526], ["Lu", 0.6389, 0.163, 0.6062], ["O", 0.491, 0.3174, 0.329], ["Lu", 0.9283, 0.593, 0.4034], ["O", 0.3254, 0.7496, 0.3617], ["O", 0.0651, 0.7258, 0.255], ["Lu", 0.2972, 0.7668, 0.278], ["O", 0.1058, 0.9326, 0.4899], ["O", 0.7814, 0.4913, 0.7916], ["O", 0.517, 0.8304, 0.2741], ["Hf", 0.4144, 0.3535, 0.797], ["O", 0.0946, 0.6814, 0.4595], ["O", 0.6281, 0.2027, 0.5193], ["O", 0.284, 0.1424, 0.7962], ["Lu", 0.97, 0.7152, 0.5244], ["Lu", 0.6412, 0.5192, 0.6426], ["O", 0.5416, 0.5128, 0.5565], ["O", 0.0001, 0.4606, 0.3693], ["O", 0.5642, 0.0064, 0.8062], ["Hf", 0.7817, 0.9441, 0.5367], ["O", 0.9554, 0.7801, 0.812], ["O", 0.5712, 0.5272, 0.8366], ["O", 0.2461, 0.8889, 0.8893], ["O", 0.6415, 0.8234, 0.4718], ["Lu", 0.3537, 0.2755, 0.3992], ["Lu", 0.9497, 0.4751, 0.2878], ["O", 0.6043, 0.028, 0.3849], ["O", 0.0519, 0.8088, 0.3709], ["Lu", 0.5542, 0.8152, 0.364], ["Lu", 0.9332, 0.7945, 0.3046], ["Lu", 0.4726, 0.6578, 0.8355], ["O", 0.5457, 0.3046, 0.6116], ["Lu", 0.5878, 0.0198, 0.474], ["O", 0.3578, 0.7894, 0.6637], ["O", 0.4394, 0.5581, 0.6608], ["O", 0.1446, 0.4304, 0.6222], ["O", 0.8595, 0.1068, 0.4884], ["O", 0.947, 0.0346, 0.595], ["O", 0.6077, 0.5993, 0.2373], ["Hf", 0.9782, 0.465, 0.597], ["O", 0.6872, 0.8033, 0.8115], ["Lu", 0.5303, 0.1432, 0.3343], ["O", 0.8573, 0.2598, 0.6208], ["Lu", 0.0223, 0.2163, 0.6565], ["Lu", 0.1577, 0.0657, 0.5612], ["Lu", 0.6397, 0.4064, 0.5174], ["O", 0.4655, 0.5827, 0.3716], ["O", 0.0842, 0.5514, 0.7705], ["Lu", 0.9514, 0.615, 0.73], ["O", 0.3896, 0.6426, 0.5525], ["Lu", 0.2025, 0.7008, 0.8307], ["O", 0.3003, 0.4384, 0.8198], ["Lu", 0.2281, 0.5087, 0.3637], ["Hf", 0.6927, 0.3035, 0.75], ["O", 0.0419, 0.4432, 0.5198], ["Lu", 0.1839, 0.8208, 0.6382], ["Lu", 0.0642, 0.9914, 0.7781], ["O", 0.8227, 0.5705, 0.3213], ["O", 0.1688, 0.2955, 0.3899], ["O", 0.7982, 0.5841, 0.4682], ["O", 0.0833, 0.4936, 0.8755], ["Lu", 0.2268, 0.8963, 0.4288], ["Lu", 0.7723, 0.018, 0.7766], ["O", 0.0153, 0.8452, 0.5974], ["O", 0.7747, 0.6832, 0.7097], ["O", 0.2847, 0.8922, 0.7733], ["Hf", 0.7536, 0.6651, 0.7951], ["Lu", 0.2313, 0.552, 0.7016], ["O", 0.0555, 0.8526, 0.7034], ["O", 0.8295, 0.2429, 0.7698], ["O", 0.3712, 0.9991, 0.2752], ["Lu", 0.0679, 0.2927, 0.4702], ["Lu", 0.3218, 0.4227, 0.5878], ["H", 0.7632, 0.1891, 0.2752], ["H", 0.3117, 0.0339, 0.2616], ["H", 0.0536, 0.7303, 0.2152], ["H", 0.9835, 0.0214, 0.225], ["H", 0.1696, 0.8909, 0.9082], ["H", 0.3902, 0.8, 0.9163], ["H", 0.6251, 0.3485, 0.8509], ["H", 0.1252, 0.4897, 0.9104]]}, "definitions": "The barrier for holes is the channel's valence edge less the insulator's, and that for electrons is the insulator's conduction edge less the channel's. By our own rule, the glass's valence edge passes over one filled level for every 20 anions, which in oxides usually puts it 0.2 to 0.7 eV under the highest, and with nitrogen can put it further. Its conduction edge passes over up to as many empty levels that are spread over fewer than ten atoms.", "run_times": ["r²SCAN and HSE06 on the channel in our DFT code, 2 runs (3 to 12 atoms): 22 to 28 s each on 16 vCPUs (AMD EPYC, Intel Xeon).", "melt, quench and vibrations of the glass with PET-MAD, 6 runs (104 atoms): 2,492 to 2,646 s each on 4 vCPUs (AMD EPYC).", "r²SCAN relaxation of the glass in our DFT code, 6 runs (104 atoms): 141 to 782 s each on 16 vCPUs (AMD EPYC, Intel Xeon).", "levels of the glass in our DFT code, once with HSE06 and twice with dielectric-dependent PBE0, 6 runs (104 atoms): 577 to 1,160 s each on 16 vCPUs (AMD EPYC, Intel Xeon).", "melt and quench of the film with PET-MAD, 16 runs (116 atoms): 1,221 to 2,185 s each on 4 vCPUs (AMD EPYC, Intel Xeon).", "relaxation of the sheet on the film with PET-MAD and D3, 16 runs (152 atoms): 418 to 865 s each on 4 vCPUs (AMD EPYC).", "r²SCAN+rVV10 relaxation of the stack in our DFT code, 15 runs (152 atoms): 86 to 176 s each on 16 vCPUs (AMD EPYC).", "r²SCAN+rVV10 relaxation of the stack in our DFT code, with no result as it stopped with an error, 2 runs: 186 to 272 s each on 16 vCPUs (AMD EPYC)."]}